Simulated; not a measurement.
{"material": "amorphous SiO₂/largely crystalline HfO₂ with an oxide layer of 75% Al and 25% Lu", "family": "dipole layers between amorphous silica and largely crystalline hafnia", "design": {"dopant": "Al", "codopant": "Lu", "share": 25}, "added_cations_1e14_per_cm2": {"Al": 5.44, "Lu": 1.81}, "method": "Learned potentials made this structure. NEP89 quenched the two films, and PET-MAD relaxed them, and then, with every mass set to 25 u, melted the middle of the stack at 5000 K, held it at 3200 K for 4.5 ps, cooled it to 1400 K in 9 ps and then to 100 K, and relaxed it. r²SCAN at 500 eV (PAW, Γ point, dipole correction) then relaxed it for up to 12 steps, towards 0.12 eV/Å. Atoms tagged 0 stayed where the potentials put them, and those tagged 2 moved as one body. The undoped stacks' and crystalline oxides' values were calculated beforehand in the DFT code, with the same PAW files. A threshold shift is the vacuum step of a blank, which is the same stack with a layer of HfO₂, less this stack's.", "check_against_measurements": "This method missed its check: for six elements, differences between mean shifts were 0.32 V off, where 0.25 was allowed and predicting no change gives 0.44. That supports a large change's direction, and not its size. The other quantities are unchecked. Measured with Al alone, in other stacks: +40 mV for each 10¹⁴/cm² (Suarez-Segovia et al., IEEE Electron Device Letters), and +0.12 V for 0.56 nm of its oxide (Zheng et al., IEEE Transactions on Electron Devices, 2022). No measured shift was compared for Lu.", "limits": "There is no silicon channel, gate metal or fixed charge, and the layer was put at the interface by hand. The potentials have no explicit long-range electrostatics. PET-MAD's energies favour large dipoles more than r²SCAN's do, so it probably exaggerates differences between layers. The slab's free faces can set its gap. The melt's height is fixed by an assumed volume for each oxide, which the added thickness mostly repeats.", "note": "This is one small glass. Its step scatters from glass to glass by 0.6 to 1.2 V, depending on the layer, so only the mean of many is a prediction. A state's shares are as the DFT code divides it among the atoms, and another division would give other shares.", "zero_of_the_shifts": "The blank only adds HfO₂ to HfO₂, which should shift nothing, yet its vacuum step lies 0.26 ± 0.05 V from that of the stack with no layer, for an unknown cause. So the zero of these shifts is unsure by about that much, and those from the blank were mostly more negative than the measured ones. This layer's mean shift is negative from the blank and positive from the stack with no layer, so the calculation doesn't show which way it moves a threshold.", "threshold_shift_of_all_cells_V": {"mean": -0.041, "standard_error": 0.077, "cells": 127, "mean_from_the_stack_with_no_layer": 0.223}, "r2SCAN": {"vacuum_step_hafnia_less_silica_eV": -1.699, "slab_gap_eV": 4.279, "highest_filled_state_shares": {"O": 0.95, "Si": 0.03, "Hf": 0.01, "Lu": 0.01, "Al": 0.01}, "lowest_empty_state_shares": {"O": 0.39, "Si": 0.0, "Hf": 0.61, "Lu": 0.0, "Al": 0.0}, "threshold_shift_V": -0.156, "largest_force_left_eV_per_angstrom": 0.037, "dopants": {"Al": {"effective_coordination_number": 4.9, "oxygen_bond_angstrom": 1.85, "share_of_its_oxygens_on_Si": 0.26, "share_of_its_oxygens_on_Hf": 0.78}, "Lu": {"effective_coordination_number": 5.23, "oxygen_bond_angstrom": 2.233, "share_of_its_oxygens_on_Si": 0.42, "share_of_its_oxygens_on_Hf": 0.67}}, "Si_O_Si_bridges": 43, "oxygens_on_one_Si": 10, "O_O_bonds": 0}, "structure_from_the_learned_potentials": {"cell_angstrom": [10.5, 10.5, 29.0], "elements": "O O O O O O O O O O Si O O Si O Si O Si Si Si O O Si O Si Si O O O O O O O O O Si Si Si Si O O O O Si Si Si Si O O O O O O Si O Si Si Si O Si Si O O O Si O O O O O O O Hf O O Hf O O O Hf Hf O Hf O Hf Hf Hf Hf O Hf O O Hf O O O Hf Hf Hf O O O O O O O O O O O O Hf Hf O Hf Hf O O O Hf O O Hf O O O O O Hf O O O O O O Hf O O Hf O O O O Hf O O O Lu O O Lu O Al O Al Al O O Al O O O Al Al", "tags": "00000010100110011001011100111000000101111111001101010010101110101011111111121122221111221121212211222221111222121122121111112121212212212211222211111111111111111111", "positions_angstrom": [[5.554, 1.892, 6.421], [6.562, 4.452, 5.912], [10.26, 9.547, 7.858], [0.335, 1.472, 8.977], [4.855, 10.169, 7.785], [3.696, 0.195, 5.444], [5.887, 3.942, 12.246], [0.95, 10.071, 5.531], [9.385, 8.526, 12.259], [6.982, 8.707, 7.886], [5.445, 3.518, 6.715], [0.923, 5.729, 15.657], [3.25, 10.278, 11.484], [2.313, 3.588, 6.348], [0.058, 5.784, 8.124], [3.746, 6.767, 9.763], [1.846, 5.348, 13.282], [0.138, 5.9, 6.509], [1.889, 1.726, 8.58], [5.546, 5.377, 11.558], [4.656, 7.613, 8.69], [2.365, 6.376, 9.045], [2.113, 4.91, 14.889], [7.946, 3.402, 9.531], [2.177, 0.62, 5.905], [10.296, 10.442, 9.187], [4.197, 2.064, 12.046], [10.011, 1.158, 13.829], [6.216, 1.536, 13.588], [8.821, 9.131, 5.828], [3.919, 3.954, 6.257], [5.776, 3.847, 8.305], [0.394, 7.495, 6.159], [2.238, 0.575, 7.513], [6.264, 9.827, 5.645], [4.362, 9.146, 11.335], [7.304, 8.705, 6.273], [2.914, 1.338, 11.388], [0.842, 6.076, 9.525], [1.412, 8.32, 12.562], [8.685, 0.545, 9.474], [9.879, 6.021, 12.618], [3.545, 7.824, 10.968], [0.539, 4.964, 12.33], [7.601, 5.665, 6.355], [6.919, 4.729, 9.109], [8.196, 1.931, 10.269], [2.237, 3.452, 15.445], [7.612, 5.646, 7.977], [6.728, 5.608, 10.432], [9.173, 5.46, 5.908], [9.356, 2.044, 11.404], [2.057, 3.175, 7.896], [10.387, 9.056, 6.315], [0.446, 9.841, 10.514], [5.102, 0.3, 6.301], [9.195, 7.312, 13.337], [5.566, 8.991, 8.651], [0.858, 4.931, 10.723], [10.477, 2.022, 12.551], [5.801, 2.334, 12.201], [7.103, 7.134, 5.818], [5.048, 9.095, 12.828], [1.957, 2.213, 5.482], [0.299, 8.497, 11.429], [1.336, 4.87, 5.998], [5.532, 9.438, 10.226], [7.703, 7.027, 13.689], [1.495, 1.623, 12.083], [0.225, 7.373, 10.248], [2.88, 1.726, 9.83], [6.741, 1.691, 11.039], [4.93, 5.364, 16.438], [9.945, 2.201, 17.829], [0.212, 7.393, 17.708], [1.391, 7.264, 22.023], [4.28, 5.414, 10.497], [6.591, 5.055, 17.775], [8.391, 5.898, 23.499], [10.141, 4.599, 23.128], [4.894, 2.015, 22.026], [4.894, 5.896, 23.495], [10.127, 5.883, 19.32], [8.33, 1.895, 19.856], [3.396, 0.743, 19.482], [9.689, 1.144, 15.772], [6.639, 9.848, 23.125], [6.644, 4.602, 23.126], [4.814, 6.86, 19.939], [10.066, 0.807, 19.389], [6.64, 8.375, 21.733], [1.318, 7.034, 19.964], [1.39, 2.013, 22.027], [3.106, 7.342, 18.122], [1.39, 8.704, 23.548], [8.389, 0.646, 23.503], [6.64, 0.603, 19.247], [2.853, 0.261, 16.319], [10.139, 9.85, 23.126], [3.142, 3.125, 21.742], [10.142, 3.125, 21.74], [8.388, 8.705, 23.545], [4.895, 3.455, 23.552], [1.466, 1.592, 19.807], [5.0, 9.806, 19.664], [6.562, 2.309, 18.014], [6.01, 7.789, 18.067], [4.888, 0.646, 23.498], [10.141, 8.375, 21.736], [3.141, 8.376, 21.736], [1.235, 4.592, 19.098], [8.391, 7.263, 22.021], [2.882, 5.792, 19.41], [8.999, 9.934, 16.398], [4.89, 7.264, 22.021], [3.142, 4.599, 23.128], [3.342, 1.717, 17.672], [1.392, 5.894, 23.496], [4.957, 1.83, 19.956], [6.816, 6.253, 19.345], [0.449, 9.711, 18.448], [1.995, 8.921, 16.02], [6.91, 8.66, 16.435], [3.092, 9.703, 18.129], [8.392, 3.456, 23.553], [3.628, 4.711, 17.875], [10.138, 5.846, 21.54], [8.437, 9.96, 18.99], [8.391, 2.013, 22.028], [8.515, 7.222, 19.821], [1.391, 3.453, 23.556], [3.134, 0.597, 21.541], [5.718, 7.162, 15.522], [3.141, 5.848, 21.542], [10.137, 0.597, 21.543], [6.121, 1.88, 16.082], [4.891, 8.704, 23.549], [6.638, 0.598, 21.542], [8.235, 3.493, 18.091], [6.246, 10.46, 17.229], [1.388, 0.645, 23.5], [6.643, 5.847, 21.538], [6.644, 3.126, 21.739], [3.14, 9.851, 23.126], [9.491, 5.053, 17.384], [3.374, 5.919, 15.16], [8.394, 4.688, 19.66], [1.739, 3.144, 17.48], [1.163, 1.216, 16.194], [8.448, 7.536, 16.992], [1.721, 7.551, 14.427], [4.474, 0.52, 15.175], [6.084, 7.611, 13.785], [8.057, 2.349, 15.92], [4.49, 8.345, 18.784], [9.903, 6.488, 16.329], [10.028, 7.518, 14.75], [5.352, 3.627, 15.702], [9.427, 8.872, 17.848], [5.359, 6.488, 12.658], [6.695, 9.341, 14.564], [0.1, 3.574, 12.988], [5.539, 10.434, 13.886], [1.702, 8.467, 17.808]]}, "structure_after_r2SCAN": {"cell_angstrom": [10.5, 10.5, 29.0], "elements": "O O O O O O O O O O Si O O Si O Si O Si Si Si O O Si O Si Si O O O O O O O O O Si Si Si Si O O O O Si Si Si Si O O O O O O Si O Si Si Si O Si Si O O O Si O O O O O O O Hf O O Hf O O O Hf Hf O Hf O Hf Hf Hf Hf O Hf O O Hf O O O Hf Hf Hf O O O O O O O O O O O O Hf Hf O Hf Hf O O O Hf O O Hf O O O O O Hf O O O O O O Hf O O Hf O O O O Hf O O O Lu O O Lu O Al O Al Al O O Al O O O Al Al", "tags": "00000010100110011001011100111000000101111111001101010010101110101011111111121122221111221121212211222221111222121122121111112121212212212211222211111111111111111111", "positions_angstrom": [[5.554, 1.892, 6.421], [6.562, 4.452, 5.912], [10.26, 9.547, 7.858], [0.335, 1.472, 8.977], [4.855, 10.169, 7.785], [3.696, 0.195, 5.444], [5.836, 3.965, 12.192], [0.95, 10.071, 5.531], [9.39, 8.513, 12.148], [6.982, 8.707, 7.886], [5.445, 3.518, 6.715], [1.069, 5.958, 15.497], [3.183, 10.248, 11.32], [2.313, 3.588, 6.348], [0.058, 5.784, 8.124], [3.747, 6.751, 9.738], [1.93, 5.379, 13.118], [0.138, 5.9, 6.509], [1.889, 1.726, 8.58], [5.571, 5.42, 11.528], [4.656, 7.613, 8.69], [2.39, 6.314, 9.008], [2.241, 5.11, 14.724], [7.968, 3.418, 9.506], [2.177, 0.62, 5.905], [10.296, 10.442, 9.187], [4.277, 1.913, 12.041], [10.106, 1.108, 13.73], [6.321, 1.646, 13.53], [8.821, 9.131, 5.828], [3.919, 3.954, 6.257], [5.776, 3.847, 8.305], [0.394, 7.495, 6.159], [2.238, 0.575, 7.513], [6.264, 9.827, 5.645], [4.317, 9.132, 11.294], [7.304, 8.705, 6.273], [2.945, 1.325, 11.329], [0.867, 6.055, 9.501], [1.437, 8.425, 12.53], [8.691, 0.545, 9.457], [9.924, 6.032, 12.635], [3.52, 7.792, 10.95], [0.567, 4.971, 12.29], [7.601, 5.665, 6.355], [6.919, 4.729, 9.109], [8.232, 1.948, 10.228], [2.406, 3.68, 15.334], [7.612, 5.646, 7.977], [6.767, 5.622, 10.424], [9.173, 5.46, 5.908], [9.398, 2.078, 11.356], [2.057, 3.175, 7.896], [10.387, 9.056, 6.315], [0.47, 9.869, 10.499], [5.102, 0.3, 6.301], [9.243, 7.356, 13.281], [5.566, 8.991, 8.651], [0.815, 4.902, 10.675], [10.528, 2.045, 12.491], [5.842, 2.368, 12.127], [7.103, 7.134, 5.818], [4.966, 9.147, 12.802], [1.957, 2.213, 5.482], [0.337, 8.517, 11.386], [1.336, 4.87, 5.998], [5.533, 9.417, 10.23], [7.768, 7.058, 13.703], [1.558, 1.669, 12.05], [0.322, 7.38, 10.228], [2.916, 1.79, 9.801], [6.771, 1.712, 10.98], [5.074, 5.618, 16.224], [10.085, 2.497, 17.573], [0.357, 7.634, 17.53], [1.684, 7.817, 21.744], [4.309, 5.417, 10.476], [6.734, 5.43, 17.609], [8.683, 6.451, 23.22], [10.434, 5.152, 22.849], [5.186, 2.568, 21.747], [5.186, 6.448, 23.216], [10.415, 6.227, 19.103], [8.592, 2.423, 19.613], [3.664, 1.176, 19.23], [9.808, 1.247, 15.658], [6.932, 10.4, 22.846], [6.936, 5.155, 22.847], [5.105, 7.335, 19.665], [10.293, 1.185, 19.148], [6.932, 8.928, 21.454], [1.678, 7.599, 19.613], [1.683, 2.566, 21.749], [3.429, 7.633, 17.786], [1.682, 9.257, 23.27], [8.682, 1.199, 23.224], [6.857, 1.049, 18.986], [2.944, 0.469, 16.18], [10.432, 10.402, 22.847], [3.434, 3.678, 21.463], [10.434, 3.678, 21.461], [8.68, 9.258, 23.266], [5.187, 4.008, 23.274], [1.707, 2.056, 19.479], [5.251, 10.273, 19.389], [6.804, 2.676, 17.718], [6.262, 8.358, 17.859], [5.18, 1.199, 23.219], [10.434, 8.928, 21.457], [3.434, 8.929, 21.457], [1.512, 5.016, 18.976], [8.683, 7.816, 21.742], [3.218, 6.183, 19.152], [9.132, 10.012, 16.361], [5.183, 7.816, 21.743], [3.435, 5.152, 22.849], [3.56, 1.999, 17.398], [1.684, 6.447, 23.218], [5.202, 2.319, 19.687], [7.138, 6.817, 18.94], [0.552, 9.946, 18.422], [2.065, 9.161, 15.992], [7.201, 9.003, 16.191], [3.208, 9.99, 18.085], [8.684, 4.009, 23.274], [3.831, 4.953, 17.711], [10.431, 6.399, 21.262], [8.596, 10.429, 18.892], [8.684, 2.565, 21.749], [8.915, 7.823, 19.516], [1.683, 4.006, 23.277], [3.426, 1.15, 21.263], [5.82, 7.423, 15.441], [3.434, 6.401, 21.263], [10.429, 1.15, 21.264], [6.318, 2.152, 15.779], [5.183, 9.256, 23.27], [6.931, 1.15, 21.263], [8.42, 3.869, 17.965], [6.496, 10.823, 16.924], [1.68, 1.198, 23.221], [6.935, 6.4, 21.26], [6.936, 3.679, 21.46], [3.432, 10.403, 22.848], [9.758, 5.253, 17.204], [3.49, 6.147, 14.958], [8.626, 5.224, 19.44], [1.898, 3.426, 17.362], [1.277, 1.438, 16.059], [8.498, 7.631, 17.021], [1.835, 7.782, 14.419], [4.519, 0.618, 15.001], [6.164, 7.726, 13.696], [8.243, 2.487, 15.581], [4.691, 8.787, 18.526], [10.025, 6.716, 16.194], [10.077, 7.709, 14.664], [5.574, 3.933, 15.443], [9.491, 9.018, 18.013], [5.449, 6.562, 12.602], [6.845, 9.483, 14.286], [0.126, 3.587, 12.973], [5.575, 10.532, 13.742], [1.845, 8.683, 17.848]]}, "run_times": ["melt and quench of 2 cells with the learned potential PET-MAD, 64 runs (164 atoms): 2,126 to 6,002 s each on 4 vCPUs (AMD EPYC, Intel Xeon).", "r²SCAN relaxation, 128 runs (164 atoms): 113 to 1,000 s each on 16 vCPUs (AMD EPYC, Intel Xeon).", "HSE06 single point, 4 runs (164 atoms): 379 to 558 s each on 16 vCPUs (AMD EPYC)."]}